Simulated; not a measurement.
{"formula": "MoRu3Ga2", "space_group": "P4/mmm", "property": "optical response and colour of a metal", "method": {"name": "r²SCAN", "program": "dft", "known_error": "In our tests on 21 metals, its reflectance near 633 nm missed the measured one by 4 percentage points in the median, but by 19 to 28 in copper, TiN and AuAl₂, and in an earlier test by 38 in VN."}, "notes": ["The spectrum is that of independent particles, without local fields or spin–orbit coupling. The free electrons' damping isn't calculated, but taken as 0.1 eV. The transitions between bands are smeared by 0.1 eV, and their lifetimes, which would smooth peaks and dips, are left out.", "A reflectance is a flat surface's at normal incidence, and the colour is that of its mirror reflection in daylight. They and ε are means over polarisations. The film is free-standing and has that mean ε, and the sunlight is AM1.5G. The sphere is far smaller than the wavelength, and a value for a range is a mean over photon energy.", "The lowest plasmon is taken as the first energy at which ε₁ rises through zero with an ε₂ under 2, or under 5 if that zero is sharp. The strongest peak of energy loss can lie far higher. Over 8 eV ε₁ often grazes zero, so the plasmon can be many eV wide, and another zero could have counted. Its energy hasn't been tested against measurement."], "values": {"unscreened_plasma_energy_of_free_electrons_eV": 5.55, "least_unscreened_plasma_energy_over_polarisations_eV": 3.66, "polarisation_of_plasmon_and_onset": "across c", "lowest_plasmon_eV": 23.14, "interband_onset_eV": null, "reflectance_percent": {"450 nm": 55, "550 nm": 55, "633 nm": 53, "650 nm": 53}, "permittivity_at_633_nm": {"ε1": 11, "ε2": 26}, "interband_ε2": {"0.5 eV": 24, "0.75 eV": 15, "1 eV": 16, "1.25 eV": 22, "1.5 eV": 23, "2 eV": 26, "3 eV": 22, "5 eV": 10}, "colour_CIELAB": {"L*": 79, "a*": -2, "b*": 0, "C*": 2}, "sunlight_absorbed_by_an_opaque_piece_percent": 42, "daylight_through_a_10_nm_film_percent": 15, "width_of_hyperbolic_range_eV": 0.0, "absorption_of_a_small_sphere_in_water_um2_per_um3": {"400 to 700 nm": 9.3, "700 to 1350 nm": 5.2}, "mean_interband_ε2_from_800_to_2500_nm": 19}, "structure": {"cell": {"a": 3.009, "c": 9.193}, "sites": [["Mo", "1a", 0, 0, 0], ["Ru", "1d", 0.5, 0.5, 0.5], ["Ru", "2h", 0.5, 0.5, 0.1726], ["Ga", "2g", 0, 0, 0.3415]], "relaxed_in": "r²SCAN", "starting_structure": "a calculated one from the Alexandria database"}, "ground_state": {"method": "r²SCAN", "program": "dft", "energy_above_hull_meV_per_atom": 56, "magnetic_order": "none"}, "notes_on_the_results": {"notes": ["The free electrons' plasma energy is 5.55 eV (6.3 across c and 3.7 along c). The plasmon is given for light polarised across c, where the crystal conducts best. That polarisation's ε₁ first rises through zero at 1.18 eV, but with an ε₂ of 15 that is too damped to count as a plasmon. The lowest zero that is sharp, or has little loss, is the plasmon at 23.14 eV.", "Up to 8 eV, the mean ε₂ of the transitions between bands has a local peak of 30 at 2.4 eV. For light polarised across c, the ε₂ of the transitions between bands is already over 1 at 0.3 eV, the lowest energy that is looked at, so no onset is given. A clear window, in which it stays under 1 just above the plasmon, is looked for only where the plasmon lies under 5 eV.", "Between 0.5 and 5 eV, a small sphere of it in water absorbs with its most prominent peak at 1.15 eV, where its cross-section for each volume is 6.4 μm² per μm³ and ε is −2.3 + 15i for the polarisation that absorbs most. By 5 eV that cross-section has risen further, to 51. The sphere's plasmon needs ε₁ near −3.5 and a small ε₂.", "From 3.15 eV to 3.90 eV, ε₁ is negative for one polarisation and positive for another, and that is the widest of several such stretches. But to count as hyperbolic it has to be larger in size than ε₂ in both, and no such range is 0.05 eV wide. Within that stretch it comes nearest at 3.48 eV, where ε is −4.2 + 19i across c and 4.7 + 19i along c."]}, "run_times": {"this_property": ["r²SCAN single point with independent-particle optics (6 atoms, 726 k-points, 363-point k-mesh for the optics, 93 bands, k·p interpolation between the k-points): 45 s on 4 vCPUs (AMD EPYC)."]}}